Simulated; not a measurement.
{"material": "amorphous Ta₈₂Si₁₈ oxide", "family": "optical oxide films and glasses", "design": {"base": "Ta", "second": "Si", "second_percent": 18, "third": null, "third_percent": 0, "fourth": null, "fourth_percent": 0}, "nominal_atomic_percent": {"O": 70.67, "Si": 5.28, "Ta": 24.05}, "method": "One cell of this glass, which learned potentials quenched from the melt and DFT then relaxed. One cell's values scatter about the glass's. Springs kept the hot anions from pairing. So fast a quench leaves more disorder than a real glass has, and the composition may really crystallise or unmix. VASP then calculated the cells in r²SCAN+rVV10 at one k-point, without spin. A learned potential proposes how the ions follow a strain or a field, and directions in which it slides are pinned. That can leave one cell's modulus a fifth too high. The moduli are Voigt's averages, an upper bound. Neighbours are counted within 1.32 times the cation's usual distance to its three nearest anions, and their means are over the cations. The mean bond length averages each kind of bond's median. The formation energy is from the elements' crystals and molecules, with no correction. The electrons' responses are plain r²SCAN's. The spectrum is of independent electrons on a finer mesh, with the empty bands raised by HSE06's shift. Tauc's line is fitted where α is 30,000 to 200,000 per cm, and no gap is given where it ends well below the cells' lowest transitions. The index is at 633 nm, from ε∞ in a finite field, with that spectrum's dispersion.", "check_against_measurements": {"summary": "Against measurements on dense films and bulk glasses of oxides and oxynitrides, this method's mean error, and its root-mean-square error in a change, were: density 1% low and 5% (45 cases); Young's modulus 18% low and 21% (29 cases); index 1% high and 3% (34 cases); dielectric constant κ 3% low and 37% (76 cases); Tauc gap 13% low and 23% (31 cases, and 1 with no value). Over amorphous materials of all sorts, they were 1% high and 2% for 50 bond lengths, and 1% high and 13% for 53 coordination numbers. No formation energy or thermal conductivity was compared.", "properties": {"density": {"bar": "met", "least_change_taken_as_resolved": "12%"}, "Young's modulus": {"bar": "missed, with an error in a change of 21% (23% among films), against a bar of 11% and 64% for predicting no change", "least_change_taken_as_resolved": "26%"}, "refractive index": {"bar": "missed, with an error in a change of 4.1% among films, against a bar of 3.5% and 19% for predicting no change", "least_change_taken_as_resolved": "7%"}, "dielectric constant κ": {"bar": "missed, with an error in a change of 37% (45% among films), against a bar of 15% and 90% for predicting no change", "least_change_taken_as_resolved": "57%"}, "Tauc gap": {"bar": "missed, with an error in a change of 23%, against a bar of 9% and 39% for predicting no change", "least_change_taken_as_resolved": "26%"}, "mean bond length": {"bar": "missed, with an error in a change of 2.7% among films, against a bar of 2% and 22% for predicting no change", "least_change_taken_as_resolved": "4%"}, "mean coordination number": {"bar": "missed, with an error in a change of 13% (15% among films), against a bar of 10% and 69% for predicting no change", "least_change_taken_as_resolved": "17%"}}}, "atoms_in_the_cell": {"O": 70, "Si": 5, "Ta": 24}, "density_g_per_cm3": 6.073, "youngs_modulus_gpa": 68.736, "mean_coordination": 5.103, "mean_bond_length_angstrom": 1.896, "formation_energy_ev_per_atom": -2.986, "static_dielectric_constant": 11.436, "refractive_index": 1.905, "tauc_gap_ev": 4.799, "bulk_modulus_gpa": 52.716, "shear_modulus_gpa": 26.794, "electronic_dielectric_constant": 3.497, "hse06_gap_between_levels_at_gamma_ev": 4.746, "failures": [], "structure_from_the_learned_potential": {"cubic_cell_side_angstrom": 11.554, "positions_angstrom": {"O": [[7.754, 3.349, 6.005], [5.023, 8.174, 2.544], [8.329, 5.425, 7.928], [2.642, 7.869, 10.834], [7.857, 8.883, 6.564], [2.271, 6.927, 2.973], [7.368, 7.343, 3.125], [4.756, 9.882, 11.263], [2.987, 0.643, 7.737], [2.151, 5.003, 1.181], [5.107, 7.498, 9.901], [9.089, 6.947, 5.303], [4.12, 7.315, 5.21], [4.292, 11.076, 2.99], [9.143, 2.419, 8.415], [7.004, 1.529, 10.348], [11.075, 3.484, 10.53], [2.655, 11.008, 4.923], [2.698, 9.335, 1.715], [4.124, 5.049, 4.383], [11.083, 6.512, 3.384], [5.094, 3.921, 6.33], [0.585, 1.364, 5.776], [9.763, 6.176, 10.084], [5.868, 0.706, 1.359], [6.491, 3.565, 3.798], [1.286, 0.887, 3.105], [0.977, 9.668, 3.494], [9.84, 7.595, 7.788], [0.209, 1.677, 0.696], [0.407, 7.454, 0.764], [7.579, 1.349, 3.309], [3.136, 2.339, 5.497], [5.604, 3.278, 0.371], [2.364, 4.841, 6.265], [8.814, 4.748, 3.531], [4.635, 5.561, 1.944], [6.316, 9.867, 8.524], [6.909, 10.781, 4.868], [10.452, 9.123, 5.812], [5.137, 1.219, 4.704], [2.782, 2.511, 0.475], [7.138, 10.49, 10.994], [9.634, 8.687, 3.074], [7.25, 5.337, 11.026], [4.987, 10.655, 6.485], [10.91, 5.225, 7.99], [0.525, 3.473, 4.429], [3.971, 3.066, 2.716], [7.998, 8.042, 9.872], [2.213, 11.474, 0.776], [1.063, 3.029, 7.874], [6.779, 1.022, 7.155], [9.607, 2.059, 5.231], [3.487, 6.446, 7.992], [10.005, 2.488, 2.727], [8.862, 11.269, 7.013], [9.182, 6.579, 1.376], [5.947, 6.117, 6.979], [2.443, 10.442, 9.754], [6.386, 3.782, 8.969], [4.31, 0.695, 10.07], [4.099, 4.985, 10.779], [11.114, 4.657, 1.394], [6.878, 9.956, 2.38], [1.724, 1.298, 10.064], [8.65, 3.168, 0.27], [6.919, 7.984, 0.583], [1.708, 5.415, 9.721], [10.358, 11.475, 3.87]], "Si": [[9.658, 6.16, 8.462], [9.262, 8.141, 6.384], [1.71, 1.377, 0.148], [6.596, 8.373, 2.159], [2.884, 0.406, 9.331]], "Ta": [[2.423, 10.859, 2.894], [6.219, 11.513, 3.249], [6.389, 8.922, 10.113], [7.007, 10.595, 6.792], [8.354, 2.961, 3.99], [9.171, 6.633, 3.41], [3.789, 0.37, 6.0], [0.438, 4.243, 9.137], [6.814, 4.474, 7.298], [4.789, 3.162, 4.362], [5.87, 0.286, 11.148], [4.137, 5.795, 6.308], [0.74, 6.206, 1.916], [6.998, 3.391, 10.799], [11.373, 1.606, 4.103], [2.929, 9.611, 11.431], [3.484, 6.452, 9.862], [4.043, 6.742, 3.295], [8.368, 6.742, 11.303], [1.53, 3.176, 5.998], [8.592, 1.595, 6.963], [10.762, 9.691, 4.056], [10.456, 3.083, 0.835], [3.76, 4.09, 0.994]]}}, "structure_relaxed_by_dft": {"cubic_cell_side_angstrom": 11.528, "positions_angstrom": {"O": [[7.724, 3.333, 5.981], [5.013, 8.195, 2.47], [8.315, 5.406, 7.916], [2.625, 7.821, 10.835], [7.84, 8.863, 6.624], [2.249, 6.872, 2.956], [7.324, 7.316, 3.129], [4.737, 9.855, 11.248], [2.989, 0.664, 7.715], [2.115, 5.008, 1.115], [5.092, 7.481, 9.907], [9.062, 6.948, 5.306], [4.033, 7.38, 5.184], [4.299, 11.031, 3.002], [9.089, 2.471, 8.412], [6.98, 1.519, 10.318], [11.054, 3.437, 10.51], [2.638, 10.963, 4.923], [2.709, 9.285, 1.732], [4.318, 5.136, 4.351], [11.059, 6.501, 3.389], [5.077, 3.926, 6.319], [0.603, 1.38, 5.758], [9.785, 6.13, 10.058], [5.844, 0.722, 1.383], [6.485, 3.498, 3.747], [1.304, 0.889, 3.088], [0.974, 9.626, 3.504], [9.862, 7.565, 7.776], [0.169, 1.615, 0.711], [0.362, 7.458, 0.76], [7.608, 1.302, 3.311], [3.151, 2.33, 5.475], [5.568, 3.261, 0.399], [2.412, 4.849, 6.151], [8.787, 4.744, 3.561], [4.571, 5.588, 1.878], [6.291, 9.897, 8.552], [6.904, 10.729, 4.876], [10.415, 9.141, 5.816], [5.155, 1.215, 4.688], [2.736, 2.488, 0.505], [7.121, 10.459, 11.027], [9.586, 8.669, 3.075], [7.246, 5.317, 10.998], [4.975, 10.612, 6.476], [10.891, 5.171, 7.931], [0.538, 3.471, 4.38], [3.901, 3.129, 2.752], [7.982, 7.993, 9.816], [2.198, 11.417, 0.778], [1.132, 3.037, 7.85], [6.756, 1.042, 7.122], [9.611, 2.072, 5.238], [3.476, 6.427, 7.974], [9.982, 2.478, 2.737], [8.856, 11.259, 7.02], [9.154, 6.544, 1.386], [5.958, 6.129, 6.939], [2.457, 10.401, 9.717], [6.327, 3.784, 8.954], [4.287, 0.712, 10.06], [4.08, 4.921, 10.714], [11.06, 4.628, 1.396], [6.911, 9.939, 2.372], [1.698, 1.279, 10.046], [8.602, 3.14, 0.284], [6.937, 7.964, 0.571], [1.681, 5.42, 9.701], [10.333, 11.466, 3.854]], "Si": [[9.662, 6.122, 8.433], [9.25, 8.136, 6.395], [1.675, 1.344, 0.158], [6.599, 8.365, 2.14], [2.87, 0.402, 9.306]], "Ta": [[2.423, 10.81, 2.897], [6.223, 11.483, 3.256], [6.384, 8.895, 10.116], [6.985, 10.582, 6.799], [8.353, 2.946, 3.98], [9.146, 6.632, 3.408], [3.79, 0.367, 5.974], [0.443, 4.217, 9.115], [6.793, 4.465, 7.283], [4.785, 3.177, 4.374], [5.841, 0.281, 11.144], [4.145, 5.855, 6.268], [0.715, 6.184, 1.89], [6.955, 3.378, 10.777], [11.361, 1.608, 4.07], [2.902, 9.577, 11.405], [3.469, 6.421, 9.847], [4.038, 6.779, 3.26], [8.378, 6.717, 11.265], [1.544, 3.187, 5.963], [8.584, 1.608, 6.954], [10.729, 9.675, 4.051], [10.417, 3.05, 0.812], [3.731, 4.074, 0.99]]}}, "run_times": ["melt and quench on the learned potential PET-MAD-S 1.6, 6 runs (99 to 102 atoms): 7,066 to 9,658 s each on 4 vCPUs (AMD EPYC).", "r²SCAN+rVV10 relaxation in VASP, 6 runs (99 to 102 atoms): 290 to 2,780 s each on 16 vCPUs (AMD EPYC, Intel Xeon).", "r²SCAN response to a field in VASP, 4 runs (99 to 102 atoms): 1,346 to 3,065 s each on 16 vCPUs (AMD EPYC, Intel Xeon).", "r²SCAN response to a field in VASP (again, by damped steps, as the Born charges had missed their sum rule), 2 runs (99 atoms): 4,048 to 5,493 s each on 16 vCPUs (AMD EPYC).", "r²SCAN+rVV10 force constants in VASP, 4 runs (99 to 102 atoms): 420 to 906 s each on 16 vCPUs (AMD EPYC, Intel Xeon).", "r²SCAN+rVV10 elastic constants in VASP, 5 runs (99 to 102 atoms): 824 to 1,738 s each on 16 vCPUs (AMD EPYC, Intel Xeon).", "HSE06 levels in VASP, 4 runs (99 to 102 atoms): 194 to 298 s each on 16 vCPUs (AMD EPYC, Intel Xeon).", "r²SCAN optical spectrum in VASP, 4 runs (99 to 102 atoms): 552 to 1,237 s each on 16 vCPUs (AMD EPYC, Intel Xeon).", "r²SCAN+rVV10 elastic constants in VASP, with no result: 1,776 s on 16 vCPUs (AMD EPYC)."]}